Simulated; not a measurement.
{"formula": "Ni5Ir2Zn", "space_group": "Fmm2", "property": "magnetic moments under pressure", "method": {"name": "r²SCAN, from cells of slightly less and more volume with the shape and atoms relaxed, at 0 K", "program": "dft", "known_error": "In our tests of r²SCAN on three strongly magnetic metals, the net moment's fall with pressure was within 12% of the measured one in two of them, but three times too small in YFe₂, and in 29 crystals whose d ln m/d ln V was 1 or more, another meta-GGA found no magnetic order in half, and typically differed by a factor of two in the rest."}, "notes": ["The values leave out spin–orbit coupling.", "The remaining notes are on the crystal's structure and ground state.", "r²SCAN can give a metal moments that are too large, or that the real one lacks, and can choose the wrong order."], "values": {"log_moment_slope_with_log_volume": 2.82, "hydrostatic_bulk_modulus_GPa": 231}, "structure": {"cell": {"a": 5.186, "b": 8.345, "c": 8.788}, "sites": [["Ni", "4a", 0, 0, 0], ["Ni", "8b", 0.25, 0.25, 0.0804], ["Ni", "8d", 0.2459, 0, 0.2492], ["Ir", "8c", 0, 0.2453, 0.8284], ["Zn", "4a", 0, 0, 0.5051]], "relaxed_in": "r²SCAN", "starting_structure": "a calculated one from the Alexandria database"}, "ground_state": {"method": "r²SCAN", "program": "dft", "energy_above_hull_meV_per_atom": 39, "magnetic_order": "ferromagnetic"}, "notes_on_the_results": {"notes": ["With 2% less and more volume (steps of 0.02 in ln V), and the shape and atoms relaxed, in the same magnetic order, the pressure changes by +4.86 and −4.36 GPa, which is a bulk modulus of 231 GPa. Each 1% of volume changes a by 0.26%, b by 0.37% and c by 0.37%.", "The integral of the spin density's size, which is 0.57 μB per atom, changes by −5.31% when squeezed and by +5.98% when stretched, so d ln m/d ln V is 2.82. The net moment changes by −0.184 and +0.209 μB per formula unit."]}, "run_times": {"this_property": ["r²SCAN relaxation in a fixed cell, 8 runs (8 atoms, 10×10×10 k-mesh, spin-polarised): from 83 s (4 steps) to 2.8 min (3 steps) on 16 vCPUs, summing to 15 min."]}}